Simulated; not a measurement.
{"formula": "Y2Pd3Zn5", "space_group": "C2/c", "property": "Bader charges", "method": {"name": "r²SCAN, with Bader's analysis of the density", "program": "our DFT code", "known_error": "In our tests on over 100 crystals, our DFT code's and VASP's mean charges of an element differed by 0.01 e in the median, and by about 0.3 e at most, in perchlorates, where our DFT code's match a calculation with all the electrons."}, "notes": ["Sites are numbered by element in the order of the structure's list, and are given only where an element's atoms differ by 0.05 e or more.", "A Bader charge is not an oxidation state: in a salt it's usually smaller, and in an alloy it also counts how the atoms share the space.", "Our own script averages the atoms' charges, and gives any maximum of the density on a bond between two like atoms of a non-metal or metalloid to those atoms.", "Electrons between the atoms, as in an electride, count as an atom's unless the density has a maximum there."], "caution": "The crystal's structure or ground state is in some doubt; see the notes after the results.", "structure": {"cell": {"a": 13.691, "b": 9.915, "c": 5.468, "beta": 107.52}, "sites": [["Y", "8f", 0.1488, 0.214, 0.1717], ["Pd", "4e", 0, 0.4696, 0.25], ["Pd", "8f", 0.1603, 0.0863, 0.6507], ["Zn", "4e", 0, -0.0143, 0.25], ["Zn", "8f", 0.075, 0.3135, 0.6263], ["Zn", "8f", 0.1881, 0.4993, 0.9854]], "relaxed_in": "r²SCAN", "starting_structure": "a calculated one from the Alexandria database"}, "values": {"mean_charges_e": {"Y": 1.72, "Pd": -1.02, "Zn": -0.07}, "charges_of_unlike_sites_e": {"Pd1": -0.75, "Pd2": -1.15, "Zn1": 0.0, "Zn2": -0.18, "Zn3": -0.01}, "mean_basin_volumes_Å3": {"Y": 16.0, "Pd": 21.3, "Zn": 16.2}}, "ground_state": {"method": "r²SCAN", "program": "our DFT code", "energy_above_hull_meV_per_atom": 54, "magnetic_order": "none"}, "notes_on_the_results": {"notes": ["The remaining notes are on the crystal's structure and ground state.", "The crystal's relaxation moved far from the starting structure."]}, "run_times": {"this_property": ["Our DFT code, r²SCAN single point with Bader charges (20 atoms, 288 k-points): 74 s on 16 vCPUs (Intel Xeon)."]}}